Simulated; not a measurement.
{"formula": "LaAl4", "space_group": "I4/mmm", "property": "vacancy", "of": {"defect": "La vacancy", "charge": 0}, "method": {"name": "r²SCAN supercell, relaxed in a fixed cell", "program": "dft", "known_error": "In 25 pure metals the vacancy's energy was 0.3 eV from the measured one on average and up to 1.1 eV off; no alloy or metallic compound was checked, and of magnetic compounds only two oxides, whose O vacancies were 0.3 and 0.9 eV too high."}, "notes": ["It is in a supercell of 50 atoms that repeats every 9.8 Å.", "Its cell was run without spin, so no moment was looked for.", "In the compound the chemical potential of La is at most its element's, and wherever it is lower, the vacancy costs less by as much."], "structure": {"cell": {"a": 4.366, "c": 11.133}, "sites": [["La", "2a", 0, 0, 0], ["Al", "4d", 0, 0.5, 0.25], ["Al", "4e", 0, 0, 0.3846]], "relaxed_in": "r²SCAN", "starting_structure": "a calculated one from the Materials Project"}, "values": {"formation_energy_with_its_atom_put_in_its_element_eV": 3.24, "the_same_with_no_atom_moved_eV": 3.3, "element_as": "double hcp La (space group P6_3/mmc)", "change_of_net_moment_muB": null}, "ground_state": {"method": "r²SCAN", "program": "dft", "energy_above_hull_meV_per_atom": 5, "magnetic_order": "none"}, "notes_on_the_results": {"notes": ["Relaxing moves the nearest atoms: 16 Al by 0.02 Å inwards on average.", "A learned potential (PET-OMat) gave DFT its first guess, and found no other low minimum by pushing the atoms around this vacancy."]}, "run_times": {"this_property": ["The learned potential PET-OMat, relaxations of a supercell with a vacancy (49 atoms, 1 defect position): 30 s on 16 vCPUs (AMD EPYC).", "r²SCAN relaxation in a fixed cell, 2 runs (18 k-points): 18 s (50 atoms, 3 steps) and 23 s (49 atoms, 4 steps) on 16 vCPUs (Intel Xeon).", "r²SCAN single point, 3 runs: from 12 s (49 atoms, 18 k-points) to 84 s (49 atoms, 144 k-points) on 16 vCPUs (Intel Xeon), summing to 1.8 min.", "r²SCAN single point (5 atoms, 180 k-points): 8 s on 4 vCPUs (Intel Xeon).", "Together these used 49 vCPU-minutes.", "Its runs, timed or not, include those on the perfect crystal, but not any shared ones behind its element's energy."]}}